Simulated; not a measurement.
{"material": "amorphous Hf₀.₅In₀.₅O₁.₅N₀.₁₇ on 4H-SiC", "family": "amorphous insulators on GaN and silicon carbide", "design": {"channel": "4H-SiC", "host": "Hf", "guest": "In", "share": 0.5, "nitrogen": 0.1}, "what": "one cell of amorphous Hf₀.₅In₀.₅O₁.₅N₀.₁₇", "formula": "Hf21In21N7O63", "method": "Quenched from the melt with the learned potential PET-MAD, which also gave the vibrations, and relaxed with its cell in r²SCAN (our DFT code). The gap with vibrations is from one snapshot, so its difference from the gap at rest is noisy. A gap is at Γ. It passes over one filled level for every 20 anions, and up to as many empty ones that are spread over fewer than ten atoms. The optical permittivity is from r²SCAN in VASP.", "check_against_measurements": {"summary": "Barriers for holes were compared with 18 photoemission values from three groups, mostly of simple oxides on GaN. A change of insulator within one group's values was 0.63 eV off, against 1.03 eV for predicting no change, but among the metal oxides alone it was hardly better than predicting no change. Barriers for electrons failed the same check (1.6 eV off, no better than no change), and oxynitrides, the interface's own dipole and the other properties are unchecked.", "properties": {"barrier for holes": {"bar": "missed, with an error in a change of 0.63 eV, where 0.5 was allowed and predicting no change gives 1.03", "least_change_taken_as_resolved": "0.65 eV"}}, "failed": {"barrier for electrons": "an error in a change of 1.63 eV, against a bar of 0.50 and 1.60 for predicting no change"}}, "known_limit": "Against 12 measured cases on GaN and SiC, ten of this method's conduction edges were within about 0.8 eV, as often high as low. MgO's was about 3 eV too low, and that of an oxide of Al and Ti 1.5 eV too high. So a change in the barrier for electrons between insulators was no better than predicting none.", "caveats": ["By our own rule, a cell is partly crystallised if its cations' strongest Bragg peak is over half a perfect crystal's. Glassy ones have 0.15 to 0.4 of it, and some lie between.", "The hybrid's gaps of these glasses can miss those of real films by about 2 eV either way. Silica's is 9.9 eV against a measured 8.9 (Afanas'ev and Stesmans, 2000), and MgO's barriers on GaN are 2.3 eV for holes and 0.1 for electrons, against a measured 1.2 and 2.8 (Supardan and colleagues, 2019)."], "quench_ps": 14.4, "partly_crystallised": false, "density_g_cm3": 8.004, "optical_permittivity_zz": 4.543, "gap_ev": {"r2scan": 2.181, "hse06": 3.026, "dielectric_dependent_pbe0": 3.515, "dielectric_dependent_pbe0_with_vibrations": 3.446}, "cations": {"Hf": {"anions_around": 6.381, "median_bond_angstrom": 2.123}, "In": {"anions_around": 5.238, "median_bond_angstrom": 2.164}}, "largest_force_left_ev_angstrom": 0.053, "structure_from_learned_potential": {"lattice_angstrom": [[11.467, 0.0, 0.0], [0.0, 11.467, 0.0], [0.0, 0.0, 11.467]], "sites_fractional": [["In", 0.9086, 0.4672, 0.8372], ["Hf", 0.6372, 0.9222, 0.989], ["O", 0.0856, 0.2614, 0.5106], ["In", 0.8882, 0.6434, 0.4753], ["N", 0.3728, 0.6673, 0.6593], ["O", 0.6194, 0.6994, 0.6013], ["In", 0.5317, 0.317, 0.8016], ["In", 0.6012, 0.4288, 0.2874], ["In", 0.2674, 0.5516, 0.7645], ["O", 0.4576, 0.6198, 0.0482], ["Hf", 0.8341, 0.0549, 0.4612], ["O", 0.2404, 0.9553, 0.9517], ["O", 0.7623, 0.959, 0.6059], ["O", 0.213, 0.4378, 0.9184], ["O", 0.9934, 0.7806, 0.4224], ["O", 0.7774, 0.7979, 0.9855], ["O", 0.768, 0.9454, 0.344], ["O", 0.1211, 0.1712, 0.9359], ["O", 0.1002, 0.1167, 0.1806], ["In", 0.7315, 0.7989, 0.7077], ["O", 0.6981, 0.9402, 0.8224], ["O", 0.0278, 0.9629, 0.0278], ["O", 0.1529, 0.1282, 0.7139], ["In", 0.8568, 0.3674, 0.3587], ["O", 0.4701, 0.8932, 0.9314], ["In", 0.8984, 0.0219, 0.1734], ["N", 0.5378, 0.4222, 0.6342], ["O", 0.3778, 0.2344, 0.8646], ["O", 0.4492, 0.4893, 0.8532], ["In", 0.3781, 0.3877, 0.5281], ["O", 0.7825, 0.5177, 0.9511], ["Hf", 0.6871, 0.2076, 0.0712], ["In", 0.0608, 0.7439, 0.2507], ["Hf", 0.1113, 0.5656, 0.0206], ["O", 0.4263, 0.0558, 0.3129], ["O", 0.2074, 0.0645, 0.442], ["Hf", 0.085, 0.1853, 0.349], ["In", 0.2013, 0.2842, 0.8178], ["O", 0.6526, 0.3054, 0.9371], ["Hf", 0.3954, 0.2251, 0.2383], ["Hf", 0.9494, 0.8007, 0.9922], ["In", 0.0357, 0.741, 0.7286], ["O", 0.3313, 0.1054, 0.1006], ["O", 0.9827, 0.0168, 0.3395], ["O", 0.9012, 0.1975, 0.3722], ["O", 0.238, 0.2881, 0.3014], ["Hf", 0.3388, 0.922, 0.3871], ["O", 0.9955, 0.6385, 0.8914], ["N", 0.7503, 0.3673, 0.1916], ["In", 0.6494, 0.6448, 0.9956], ["Hf", 0.2028, 0.9839, 0.1233], ["O", 0.5696, 0.0917, 0.9695], ["O", 0.0282, 0.334, 0.2394], ["O", 0.9883, 0.4215, 0.0047], ["Hf", 0.08, 0.9265, 0.4563], ["Hf", 0.9925, 0.1957, 0.6499], ["O", 0.1048, 0.7403, 0.0697], ["Hf", 0.0825, 0.0071, 0.8503], ["In", 0.5743, 0.6988, 0.4322], ["N", 0.7102, 0.001, 0.1366], ["Hf", 0.6026, 0.2622, 0.533], ["O", 0.5948, 0.787, 0.1061], ["O", 0.2503, 0.3918, 0.6747], ["O", 0.8749, 0.697, 0.6523], ["N", 0.9799, 0.4916, 0.4257], ["O", 0.1784, 0.6363, 0.3267], ["O", 0.9258, 0.1022, 0.7925], ["O", 0.3352, 0.8444, 0.1505], ["In", 0.2597, 0.6584, 0.4904], ["O", 0.1611, 0.8725, 0.7489], ["In", 0.3382, 0.7854, 0.9801], ["Hf", 0.1449, 0.4646, 0.2943], ["N", 0.0006, 0.3617, 0.729], ["O", 0.6992, 0.3814, 0.4483], ["O", 0.1744, 0.9016, 0.289], ["O", 0.8652, 0.175, 0.0725], ["O", 0.006, 0.5643, 0.177], ["Hf", 0.6083, 0.0306, 0.2936], ["O", 0.9095, 0.8284, 0.177], ["Hf", 0.398, 0.0671, 0.9274], ["Hf", 0.7572, 0.0788, 0.7311], ["O", 0.9577, 0.8733, 0.8339], ["Hf", 0.3695, 0.4714, 0.0165], ["N", 0.5031, 0.5735, 0.3213], ["Hf", 0.8492, 0.4915, 0.114], ["O", 0.4075, 0.9545, 0.5419], ["O", 0.9868, 0.0269, 0.5634], ["O", 0.2379, 0.473, 0.4559], ["O", 0.7548, 0.6296, 0.1537], ["In", 0.3064, 0.0987, 0.6059], ["O", 0.5729, 0.1848, 0.2028], ["O", 0.8238, 0.1873, 0.5961], ["In", 0.0297, 0.2504, 0.0682], ["O", 0.6292, 0.6777, 0.8207], ["O", 0.3875, 0.7556, 0.3969], ["O", 0.7521, 0.7028, 0.3752], ["O", 0.2159, 0.8368, 0.521], ["In", 0.4491, 0.713, 0.2146], ["O", 0.3652, 0.0149, 0.7609], ["O", 0.2313, 0.5, 0.1365], ["Hf", 0.7355, 0.8, 0.227], ["O", 0.6609, 0.1235, 0.4345], ["O", 0.4317, 0.3537, 0.1215], ["Hf", 0.5281, 0.587, 0.7072], ["O", 0.4812, 0.3119, 0.3786], ["O", 0.1304, 0.6115, 0.6433], ["O", 0.5686, 0.8542, 0.3129], ["In", 0.3349, 0.8506, 0.6796], ["O", 0.2517, 0.6446, 0.9227], ["O", 0.6248, 0.1886, 0.7012], ["In", 0.0814, 0.4405, 0.5766], ["O", 0.4265, 0.2194, 0.5726]]}, "structure_after_r2scan": {"lattice_angstrom": [[11.341, 0.057, -0.144], [0.057, 11.514, -0.006], [-0.144, -0.006, 11.546]], "sites_fractional": [["In", 0.9073, 0.466, 0.8375], ["Hf", 0.6361, 0.9207, 0.9877], ["O", 0.0871, 0.2603, 0.5135], ["In", 0.8933, 0.6451, 0.4748], ["N", 0.3732, 0.669, 0.662], ["O", 0.6198, 0.6984, 0.6011], ["In", 0.5266, 0.3177, 0.7987], ["In", 0.5954, 0.4274, 0.285], ["In", 0.2713, 0.5505, 0.7645], ["O", 0.4586, 0.618, 0.0478], ["Hf", 0.8312, 0.0535, 0.4607], ["O", 0.2392, 0.9596, 0.9531], ["O", 0.7615, 0.959, 0.606], ["O", 0.214, 0.4378, 0.9186], ["O", 0.998, 0.7798, 0.4189], ["O", 0.7766, 0.7966, 0.9801], ["O", 0.765, 0.9409, 0.348], ["O", 0.119, 0.1716, 0.9362], ["O", 0.0989, 0.1165, 0.1833], ["In", 0.733, 0.7996, 0.7081], ["O", 0.6939, 0.9411, 0.8208], ["O", 0.0278, 0.9622, 0.0277], ["O", 0.1507, 0.127, 0.7157], ["In", 0.8557, 0.3688, 0.3581], ["O", 0.4666, 0.8933, 0.931], ["In", 0.9008, 0.0205, 0.1686], ["N", 0.5402, 0.423, 0.634], ["O", 0.3749, 0.2361, 0.8665], ["O", 0.4493, 0.4896, 0.853], ["In", 0.3802, 0.3867, 0.5287], ["O", 0.7799, 0.5134, 0.9524], ["Hf", 0.6844, 0.2116, 0.0726], ["In", 0.0661, 0.7444, 0.2487], ["Hf", 0.1129, 0.5632, 0.0195], ["O", 0.4229, 0.0577, 0.313], ["O", 0.2079, 0.065, 0.4439], ["Hf", 0.0836, 0.1861, 0.3512], ["In", 0.1935, 0.2866, 0.8176], ["O", 0.6455, 0.3067, 0.9398], ["Hf", 0.3951, 0.2253, 0.24], ["Hf", 0.9492, 0.7996, 0.99], ["In", 0.0375, 0.7395, 0.7314], ["O", 0.3306, 0.1085, 0.101], ["O", 0.9796, 0.0173, 0.3375], ["O", 0.9008, 0.1988, 0.3776], ["O", 0.2366, 0.2892, 0.3018], ["Hf", 0.3452, 0.9234, 0.3934], ["O", 0.9914, 0.6367, 0.891], ["N", 0.7468, 0.3692, 0.1915], ["In", 0.649, 0.6439, 0.9952], ["Hf", 0.2048, 0.9857, 0.1248], ["O", 0.5682, 0.0908, 0.9714], ["O", 0.0246, 0.3351, 0.2394], ["O", 0.9895, 0.4197, 0.004], ["Hf", 0.0813, 0.9272, 0.4536], ["Hf", 0.9893, 0.1961, 0.6468], ["O", 0.1073, 0.738, 0.0683], ["Hf", 0.0817, 0.0077, 0.8495], ["In", 0.5747, 0.6973, 0.4314], ["N", 0.7122, 0.9951, 0.139], ["Hf", 0.6098, 0.261, 0.5341], ["O", 0.5967, 0.7864, 0.1047], ["O", 0.2515, 0.3904, 0.6761], ["O", 0.8765, 0.6999, 0.6496], ["N", 0.9812, 0.4919, 0.4235], ["O", 0.1843, 0.6353, 0.3256], ["O", 0.9255, 0.1023, 0.7887], ["O", 0.3326, 0.844, 0.1451], ["In", 0.2603, 0.6596, 0.4929], ["O", 0.1634, 0.8697, 0.7553], ["In", 0.3311, 0.7879, 0.9748], ["Hf", 0.1474, 0.465, 0.2919], ["N", 0.9996, 0.3613, 0.7277], ["O", 0.6996, 0.3813, 0.4485], ["O", 0.1782, 0.9029, 0.2902], ["O", 0.862, 0.1748, 0.0686], ["O", 0.0108, 0.5636, 0.1751], ["Hf", 0.6067, 0.0284, 0.2914], ["O", 0.9109, 0.8263, 0.1748], ["Hf", 0.3952, 0.0708, 0.9289], ["Hf", 0.7556, 0.0765, 0.7315], ["O", 0.9569, 0.8733, 0.8334], ["Hf", 0.3732, 0.47, 0.0168], ["N", 0.5029, 0.5755, 0.3174], ["Hf", 0.8508, 0.4889, 0.1144], ["O", 0.4114, 0.9572, 0.5478], ["O", 0.9877, 0.0267, 0.5608], ["O", 0.2391, 0.474, 0.4567], ["O", 0.7616, 0.6299, 0.1525], ["In", 0.3069, 0.1024, 0.6092], ["O", 0.5719, 0.1815, 0.2024], ["O", 0.8167, 0.1867, 0.5945], ["In", 0.0291, 0.2494, 0.0689], ["O", 0.632, 0.6774, 0.8202], ["O", 0.3889, 0.7559, 0.4027], ["O", 0.7519, 0.7037, 0.3754], ["O", 0.2185, 0.8391, 0.5244], ["In", 0.447, 0.714, 0.2123], ["O", 0.3643, 0.017, 0.7628], ["O", 0.2355, 0.4981, 0.136], ["Hf", 0.7382, 0.7994, 0.2277], ["O", 0.658, 0.1225, 0.4321], ["O", 0.4362, 0.3545, 0.1257], ["Hf", 0.531, 0.5878, 0.7056], ["O", 0.4812, 0.3112, 0.3795], ["O", 0.1295, 0.611, 0.6431], ["O", 0.5605, 0.8558, 0.3097], ["In", 0.3368, 0.8526, 0.6825], ["O", 0.2489, 0.6439, 0.92], ["O", 0.6268, 0.192, 0.705], ["In", 0.0831, 0.4396, 0.576], ["O", 0.4301, 0.2193, 0.5737]]}, "run_times": ["r²SCAN and HSE06 on the channel's crystal in our DFT code (8 atoms): 8 s on 16 vCPUs (Intel Xeon).", "melt, quench and vibrations of the glass with PET-MAD, 6 runs (112 atoms): 1,562 to 2,369 s each on 4 vCPUs (AMD EPYC, Intel Xeon).", "r²SCAN relaxation of the glass in our DFT code, 6 runs (112 atoms): 341 to 787 s each on 16 vCPUs (Intel Xeon).", "levels of the glass in our DFT code, once with HSE06 and twice with dielectric-dependent PBE0, 6 runs (112 atoms): 690 to 1,390 s each on 16 vCPUs (Intel Xeon).", "melt and quench of the insulator on the channel with PET-MAD, 10 runs (281 atoms): 722 to 1,488 s each on 16 vCPUs (AMD EPYC, Intel Xeon).", "r²SCAN relaxation of the stack in our DFT code, 10 runs (377 atoms): 362 to 804 s each on 16 vCPUs (Intel Xeon)."]}